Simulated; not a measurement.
{"series": "HfBr4*, on the clean faces of conductors", "what_changes": "the face", "about": "These values are gathered from the members' own records, and the series may have further members that aren't given here. A pair of members is compared in the methods that have both. The methods disagree on it if two put it in opposite orders, each by more than any stated margin, and it's otherwise too close to tell if one is within that margin. Signs are counted likewise. A percentage is null where the mean size is within the margin. Agreement between methods doesn't show that they're right.", "quantities": [{"quantity": "the energy of HfBr4(g) → HfBr4*, in eV", "methods_and_checks": ["Plane-wave PAW DFT. rev-vdW-DF2 made the structures and vibrations, from starts that learned potentials proposed, and r²SCAN+rVV10, optB88-vdW and RPBE are single points on those structures. optB88-vdW is close kin to rev-vdW-DF2, so their agreement shows little, and RPBE has no dispersion, so it binds large fragments too weakly. A star marks what is adsorbed. Each fragment is alone in its cell on a clean face, where a film that grows is crowded and rough. Energies are electronic, with no zero-point energy unless they say so. Against 9 binding energies of H, O and small molecules on Ru, Rh and Ir, derived from measurements, the mean absolute error was 0.33 eV (29% of the mean size) in rev-vdW-DF2, 0.49 (43%) in r²SCAN+rVV10, 0.33 (29%) in optB88-vdW and 0.29 (25%) in RPBE. In rev-vdW-DF2, all of them were too strong. RPBE's error is mostly that of NH₃ and two alkanes, which it binds too weakly or not at all. In rev-vdW-DF2, 7 differences between them of over 0.2 eV (0.61 on average) were 25% off, and 100% had the right sign. So rev-vdW-DF2 missed our pass mark (0.2 eV and 25%, with differences under 50% off and 85% right in sign). Trends between faces are barely tested. No measured case had a halogen, a precursor or a large ligand, or was on Mo or a compound. In all 26 whole reactions that were checked against tabulated enthalpies (of metal halides, carbonyls and RuO₄), all four methods put the way from the gaseous precursor to the film too far uphill, by a mean 1.6 to 1.9 eV a molecule (47% to 57% of the mean size). Their spread doesn't show this error, and how it's shared among the steps is unknown."], "members": [{"member": "HfN(100)", "rev-vdW-DF2": -4.48, "r²SCAN+rVV10": -5.15, "optB88-vdW": -4.65, "RPBE": -2.61}, {"member": "HfSi(210)", "rev-vdW-DF2": -2.81, "r²SCAN+rVV10": -2.97, "optB88-vdW": -2.81, "RPBE": -1.13}], "agreement": {"margin": 0.05, "all methods but RPBE": {"on_each_member's_sign": {"agree": 2, "disagree": 0}, "on_each_pair's_order": {"agree": 1, "disagree": 0}}, "all methods": {"on_each_member's_sign": {"agree": 2, "disagree": 0}, "on_each_pair's_order": {"agree": 1, "disagree": 0}}, "r²SCAN+rVV10 against rev-vdW-DF2": {"on_each_member's_sign": {"agree": 2, "disagree": 0}, "on_each_pair's_order": {"agree": 1, "disagree": 0}, "mean_difference": -0.415, "mean_absolute_difference_as_percent_of_the_mean_size": 11.4, "mean_absolute_difference_in_changes_between_members_as_percent_of_their_mean_size": 30.5}, "optB88-vdW against rev-vdW-DF2": {"on_each_member's_sign": {"agree": 2, "disagree": 0}, "on_each_pair's_order": {"agree": 1, "disagree": 0}, "mean_difference": -0.085, "mean_absolute_difference_as_percent_of_the_mean_size": 2.3, "mean_absolute_difference_in_changes_between_members_as_percent_of_their_mean_size": 10.2}, "RPBE against rev-vdW-DF2": {"on_each_member's_sign": {"agree": 2, "disagree": 0}, "on_each_pair's_order": {"agree": 1, "disagree": 0}, "mean_difference": 1.78, "mean_absolute_difference_as_percent_of_the_mean_size": 48.7, "mean_absolute_difference_in_changes_between_members_as_percent_of_their_mean_size": 11.4}}}]}